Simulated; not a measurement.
{"formula": "CsNiO2", "space_group": "C2/c", "property": "relaxed structure and formation energy", "method": {"name": "r²SCAN+U (U = 2.4 eV on Ni)", "program": "dft", "known_error": "On oxides and halides with a U in our tests, it missed measured formation enthalpies by 0.03 eV per atom and volumes by 1% on average. Its competing phases and elements may have used any of our builds. Put on one zero, their energies agreed within 0.13 meV per atom in nine of ten, but about one magnetic run in fifty ended in another state."}, "notes": ["The hull is built from a list of measured and predicted phases of these elements, in the same method. Most of those were relaxed by a learned potential and then loosely by DFT, which in a few left the potential's cell as it was.", "The energies of the metals with a U, and of O₂, F₂ and Cl₂, each have a shift that is fitted to measured formation enthalpies.", "The formation energy is relative to bcc Cs, Ni's fitted energy and O₂'s fitted energy.", "Its gap is called direct or indirect in the zone of the magnetic cell, which is twice as large as the crystal's primitive cell and folds its bands.", "In our tests on oxides, the gap in r²SCAN with a U missed measured ones by 0.5 eV on average, and was about as often too wide as too narrow.", "r²SCAN+U can choose the wrong magnetic order, or give one to a crystal that really has none."], "caution": "Some of these results are doubtful; see the notes after them.", "structure": {"cell": {"a": 6.927, "b": 9.902, "c": 5.341, "beta": 105.44}, "sites": [["Cs", "4e", 0, 0.3412, 0.25], ["Ni", "4a", 0, 0, 0], ["O", "8f", 0.1811, 0.0239, 0.3224]], "relaxed_in": "r²SCAN+U (U = 2.4 eV on Ni)", "before_relaxation": {"source": "a calculated one from the Alexandria database", "space_group": "C2/c", "cell": {"a": 7.018, "b": 9.954, "c": 5.424, "beta": 106.47}, "sites": [["Cs", "4e", 0, 0.3429, 0.25], ["Ni", "4a", 0, 0, 0], ["O", "8f", 0.1818, 0.0212, 0.325]]}}, "values": {"formation_energy_eV_per_atom": -1.222, "energy_above_hull_meV_per_atom": 14, "band_gap_eV": 2.03, "gap_is_direct": false, "least_direct_gap_eV": 2.05, "density_g_per_cm3": 4.21, "volume_Å3_per_atom": 22.07, "magnetic_order": "antiferromagnetic", "kind_of_order_is_decided_in_this_method": true, "net_moment_μB_per_formula_unit": 0.0, "dimensions_of_bonding": 3, "is_polar": false, "nearest_neighbours_Å": {"Ni–O": 1.78, "Cs–O": 2.96}, "neighbours": {"Cs": "6 O (2 at 2.96, 2 at 3.03 and 2 at 3.37 Å)", "Ni": "4 O (2 at 1.78 and 2 at 1.86 Å) [NiO₄ square, angles 83 to 97°]", "O": "2 Ni at 1.78 and 1.86 Å (95° apart) and 3 Cs (1 at 2.96, 1 at 3.03 and 1 at 3.37 Å)"}, "shortest_distances_of_other_pairs_Å": {"Ni–Ni": 2.67, "Cs–Ni": 3.63}, "lowest_mixture_of_other_formulas": [{"formula": "Cs4Ni3O6", "space_group": "P1", "share_of_atoms": 0.65, "formation_energy_eV_per_atom": -1.279, "structure_is_from": "our own calculations"}, {"formula": "NiO", "space_group": "Fm-3m", "share_of_atoms": 0.2, "formation_energy_eV_per_atom": -1.234, "structure_is_from": "the Materials Project"}, {"formula": "CsO2", "space_group": "C2/c", "share_of_atoms": 0.15, "formation_energy_eV_per_atom": -1.056, "structure_is_from": "our own calculations"}], "energy_above_that_mixture_meV_per_atom": 14}, "notes_on_the_results": {"notes": ["DFT reaches this structure both by itself and after a learned potential has taken the relaxation's first steps. No distortion of lower symmetry was looked for, except any that an order of spins or orbitals brings, so the crystal may be unstable against one.", "Through its 4 O, Ni shares edges with 2 Ni. That count leaves out Cs.", "Another structure of this formula, one from Alexandria in space group C2/m, lies 10 meV per atom below the crystal. That structure has a formation energy of −1.233 eV per atom and 21.9 Å³ per atom, and is listed with 8 atoms in its primitive cell. On its own mesh of k-points, that structure's gap is 1.9 eV in r²SCAN+U (a full calculation may find another magnetic order, and a gap that differs by about 1 eV).", "Occupations of the d shells' natural orbitals, out of 1 for each spin, with U = 2.4 eV on Ni: Ni, majority 1.00 × 2, 0.99, 0.96, 0.58 and minority 1.00, 0.99, 0.95, 0.45, 0.30.", "The electrons with a U may settle in several states, and this is the lowest that a search found in this cell."]}, "run_times": {"relaxation_and_ground_state": ["The learned potential PET-OMat, first guess at the structure, which DFT may not use (8 atoms): 11 s on 4 vCPUs (AMD EPYC).", "r²SCAN+U single point, 25 runs: from 8 s (8 atoms, 36 k-points, light settings) to 66 s (32 atoms, 10 k-points, spin-polarised, light settings) on 4 vCPUs (Intel Xeon), summing to 8.8 min.", "r²SCAN+U single point, 10 runs (spin-polarised): from 9 s (32 atoms, 12 k-points, light settings) to 50 s (16 atoms, 120 k-points) on 16 vCPUs (Intel Xeon), summing to 3.1 min.", "r²SCAN+U search for the lowest filling of the orbitals, 4 runs (spin-polarised, light settings): from 24 s (16 atoms, 9 k-points) to 48 s (8 atoms, 18 k-points) on 4 vCPUs (Intel Xeon), summing to 2.2 min.", "r²SCAN+U relaxation, 2 runs (8 atoms, 60 k-points, spin-polarised): 8 s (2 steps) and 21 s (9 steps) on 16 vCPUs (Intel Xeon).", "r²SCAN+U relaxation (8 atoms, 36 k-points, spin-polarised, 4 steps): 23 s on 4 vCPUs (Intel Xeon).", "r²SCAN+U single point with band energies, 3 runs (16 atoms, 120 k-points, spin-polarised): from 29 s (bands at 10 k-points) to 77 s (bands at 82 k-points) on 16 vCPUs (Intel Xeon), summing to 2.5 min.", "Together these used 2.4 vCPU-hours."]}}